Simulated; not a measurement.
{"formula": "Zr4Fe2Ga5", "space_group": "P2/m", "property": "plasma frequency and Fermi velocity", "method": {"name": "r²SCAN", "program": "The DFT code and BoltzTraP2 26.3.1", "known_error": "In our tests on 28 metals, its plasma frequencies missed the measured ones by 13% in the median and were mostly too high, most of all in the magnets Fe and FeSn, at 1.7 and 2.6 times the measured."}, "notes": ["BoltzTraP2 interpolated the bands from 750 irreducible k-points. The sums over the Fermi surface are at 300 K, without spin–orbit coupling. The plasma frequency is Drude's, unscreened. All electrons are taken to have one mean free path λ, which isn't calculated. Correlations that make electrons heavier are left out.", "These are the figures of the magnetic order that is given, and can change much with that order.", "The remaining notes are on the crystal's structure and ground state.", "r²SCAN puts the magnetic metals Cr, Fe and Co too low in energy beside many of their compounds, so one that has been made can seem unstable, most of all where that element is among its competing phases.", "r²SCAN can give a metal moments that are too large, or that the real one lacks, and can choose the wrong order."], "caution": "The crystal's structure or ground state is in some doubt; see the notes after the results.", "values": {"plasma_frequency_eV": 3.18, "rms_fermi_velocity_1e5_m_per_s": 3.85, "resistivity_times_mean_free_path_1e-16_ohm_m2": 19.8, "lowest_plasma_frequency_eV": 2.53, "highest_plasma_frequency_eV": 3.97, "resistivity_times_mean_free_path_along_best_axis_1e-16_ohm_m2": 13.4, "resistivity_times_mean_free_path_along_worst_axis_1e-16_ohm_m2": 28.4, "spin_polarisation_of_current_percent": 16}, "structure": {"cell": {"a": 6.879, "b": 3.263, "c": 8.652, "beta": 95.02}, "sites": [["Zr", "2m", 0.2496, 0, 0.5568], ["Zr", "2m", 0.3299, 0, 0.1313], ["Fe", "2n", 0.4354, 0.5, 0.3727], ["Ga", "1b", 0, 0.5, 0], ["Ga", "2n", 0.057, 0.5, 0.3057], ["Ga", "2n", 0.3206, 0.5, 0.8434]], "relaxed_in": "r²SCAN", "starting_structure": "a calculated one from the Open Quantum Materials Database"}, "ground_state": {"method": "r²SCAN", "program": "dft", "energy_above_hull_meV_per_atom": 175, "magnetic_order": "ferromagnetic", "kind_of_order_is_decided_in_this_method": false}, "notes_on_the_results": {"notes": ["The plasma frequency is 3.97 eV along b, 2.86 at 10° from [10−1] and 2.53 at 23° from [101], with a root mean square of 3.18.", "The resistivity times λ is 13.4 × 10⁻¹⁶ Ω m² along b, 23.9 at 12° from [10−1] and 28.4 at 24° from the normal to the bc plane, with a harmonic mean of 19.8.", "The mean plasma frequency is 2.43 eV for the majority spin and 2.06 eV for the minority spin, which add in squares. In these sums the two spins have 0.27 and 0.19 states per eV and atom, with root-mean-square velocities of 3.83 and 3.89 × 10⁵ m/s. With one relaxation time, the current's spin polarisation is 16%, in favour of the majority spin.", "The remaining notes are on the crystal's structure and ground state.", "The magnetic order is undecided, since the lowest states are too close to rank with confidence."]}, "run_times": {"this_property": ["r²SCAN single point with band energies, 5 runs (11 atoms, 448 k-points, spin-polarised): from 48 s (bands at 301 k-points) to 93 s (bands at 320 k-points) on 16 vCPUs (Intel Xeon), summing to 6.3 min.", "BoltzTraP2, band interpolation and Boltzmann transport, 3 runs (11 atoms, 14 bands): from 5 s (105 irreducible k-points) to 7 s (750 irreducible k-points) on 4 vCPUs (AMD EPYC), summing to 19 s.", "Together these used 1.7 vCPU-hours."]}}